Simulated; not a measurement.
{"formula": "Cs3CrBr6", "space_group": "P2_1/c", "property": "magnetic ordering temperature, exchange couplings and magnons", "method": {"name": "r²SCAN+U+rVV10 (U = 1 eV on Cr) fit to collinear orders' energies, with a classical Monte Carlo", "program": "The DFT code and UppASD 6.0.2", "known_error": "On oxides and fluorides with a U it was mostly too low, and came within a quarter of the measured ordering temperature for 7 of 9 in our first test but only 1 of 11 in a second, where it gave 0.1 to 2 times the measured one, and it was far too high for a ferromagnetic iodide."}, "notes": ["These values belong to the calculated collinear order, which may well not be the real one, and another order would have others.", "The couplings are from the energies of collinear orders, with the relaxed crystal held. 13 runs were made, in cells of up to 40 atoms. The k-meshes have 6 to 12 points.", "The Curie–Weiss temperature is much rougher than an ordering temperature, and can have the wrong sign where couplings compete.", "With the same couplings, quantum spins S would have mean-field and Curie–Weiss temperatures (S + 1)/S times as large as these classical ones.", "With a U the couplings and magnons may still be too strong. Classical spins order too low, which can hide that in the temperature.", "The remaining notes are on the crystal's structure and ground state.", "In our tests on five chlorides and bromides, the gap in r²SCAN with a U was up to 1.5 eV too narrow.", "r²SCAN+U+rVV10 can choose the wrong magnetic order, or give one to a crystal that really has none."], "caution": "Some of these results are doubtful; see the notes after them.", "structure": {"cell": {"a": 7.781, "b": 8.489, "c": 14.015, "beta": 123.82}, "sites": [["Cs", "2a", 0, 0, 0], ["Cs", "4e", 0.2817, 0.0691, 0.7542], ["Cr", "2d", 0.5, 0, 0.5], ["Br", "4e", 0.2217, 0.0164, 0.2882], ["Br", "4e", 0.2548, 0.6525, 0.0301], ["Br", "4e", 0.3816, 0.2423, 0.0362]], "relaxed_in": "r²SCAN+U+rVV10 (U = 1 eV on Cr)", "starting_structure": "a calculated one from the Alexandria database"}, "values": {"neel_temperature_K": null}, "ground_state": {"method": "r²SCAN+U+rVV10", "program": "dft", "energy_above_hull_meV_per_atom": 56, "magnetic_order": "antiferromagnetic", "kind_of_order_is_decided_in_this_method": false}, "notes_on_the_results": {"notes": ["The fit is too poor for any of the figures below to be given as a value. Such a misfit comes from couplings of more than two spins, from orbitals that are filled differently in different orders, or from longer couplings than could be fitted.", "They are fitted to E = −Σ J e·e over pairs of unit vectors, so a positive J favours parallel spins. There are 4 couplings, out to 8.5 Å, which take in those of longer bonds. Of the couplings, 3 are too small to tell from none, and taken as none. The fit misses the energies by 0.10 meV per spin, where those energies span 0.29 meV per spin. The spins are Cr 3.0 μB, by the orders' net moments.", "The chief couplings in meV, each with the first atom's number of such neighbours and how their spins lie: Cr–Cr −0.04 (4 at 8.19 Å, opposed).", "All of one atom's couplings add up to: Cr +0.17 meV. In such a sum each counts as positive where it favours this order. In the model, parallel spins lie 0.17 meV per spin above this order, with the structure held.", "In the model this order is stable against every small turn, so no spiral, canting or other order lies lower.", "In a classical Monte Carlo (UppASD) it orders at 0.28 K, against 0.67 K in mean field. In one direction its order has next to no stiffness, since its layers or chains are hardly coupled or since couplings cancel, and a lone layer or chain of such spins never quite orders. So the Monte Carlo's figure is only an estimate: the temperature at which the order spreads across the finite sample that was simulated, or across one of its layers. Whether and where the real crystal orders would depend on its anisotropy and on quantum fluctuations, which are left out. The Curie–Weiss temperature is −0.67 K for these classical spins.", "Magnons, by UppASD's linear spin-wave theory without anisotropy: their band is 0.11 meV wide, and long waves travel at 0.12 km/s in the fastest direction. The long waves' speed in the slowest direction couldn't be settled. But the long waves depend too much on distant couplings for that to be given as a value.", "The remaining notes are on the crystal's structure and ground state.", "The magnetic order is undecided, since the lowest states are too close to rank with confidence. The spins lie 7.8 Å or more apart and hardly couple, so they would be paramagnetic at all but the lowest temperatures."]}, "run_times": {"this_property": ["r²SCAN+U+rVV10 single point, 13 runs (spin-polarised): from 10 s (20 atoms, 12 k-points) to 38 s (40 atoms, 8 k-points) on 16 vCPUs (Intel Xeon), summing to 4.8 min.", "UppASD, classical Heisenberg Monte Carlo temperature scan with the model's ground state and spin waves (2 spins and 4 couplings per cell, supercells of some thousands of spins): 58 s on 16 vCPUs (AMD EPYC).", "Together these used 92 vCPU-minutes."]}}